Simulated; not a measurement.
{"formula": "Ba2MnHfO6", "space_group": "Fm-3m", "property": "lattice thermal conductivity", "of": {"temperature_K": 300}, "method": {"name": "the phonons' Boltzmann equation with three-phonon, four-phonon and isotope scattering but none by spins, and wave-like tunnelling between branches, on forces from r²SCAN+U", "program": "The DFT code, phono3py 4.13 and FourPhonon 1.3, with our own scripts for the force constants", "known_error": "In our test of r²SCAN near 300 K on 44 crystals that are bonded in three dimensions, it lay typically 13% above single crystals' measured values and 50% above polycrystals', and one in ten was off by a factor of 2. None of those was a metal or a magnet, or held hydrogen."}, "notes": ["The conductivity is a mean over directions, for the perfect lattice as it is at 0 K, whether or not that survives to this temperature.", "The force constants were fitted to the forces in 26 randomly displaced supercells, with Born charges found by perturbation theory with PBEsol+U, on the crystal as relaxed in that, with a U of 3.9 eV on Mn.", "The strongest bonds set the cubic forces' share, which says little of a loosely held atom.", "The carriers' medians are weighted by the heat that each mode carries, and that of the free path needn't be the product of the other two. These medians follow whichever modes still carry the heat, so more scattering can raise them.", "Branches are counted from the lowest at each wavevector.", "The phonons' mesh has 729 wavevectors, and a listed mode's share of the heat is that of all its equivalent wavevectors together. The modes nearest Γ also stand for the longer waves that the mesh misses, so their shares, and those of the lowest frequencies, depend on the mesh.", "Tunnelling between branches is in the conductivity, and is left out of the shares of the heat and of the medians.", "The crystal is taken as perfectly ordered, and any mixing of its elements on one kind of site, as in a solid solution, would usually lower the conductivity, and greatly if their masses differ widely.", "The heat capacity and the diffusivity too are the vibrations' alone.", "Wavevectors q are in the reciprocal axes of the conventional cell.", "The values leave out spin–orbit coupling.", "The remaining notes are on the crystal's structure and ground state.", "In our tests on oxides, the gap in r²SCAN with a U missed measured ones by 0.5 eV on average, and was about as often too wide as too narrow.", "r²SCAN+U can choose the wrong magnetic order, or give one to a crystal that really has none."], "caution": "The crystal's structure or ground state is in some doubt; see the notes after the results.", "values": {"conductivity_W_per_m_K": 11, "isotopically_pure_conductivity_W_per_m_K": 11, "conductivity_in_100_nm_grains_W_per_m_K": 6.1, "frequency_below_which_heat_is_carried_in_100_nm_grains_cm-1": {"50%": 92, "90%": 321}, "percent_of_heat_by_the_lowest_three_branches_in_100_nm_grains": 56, "lattice_thermal_diffusivity_mm2_per_s": 4.1, "isochoric_heat_capacity_MJ_per_m3_K": 2.57, "heat_carriers": {"median_free_path_nm": 71, "median_speed_km_per_s": 3.1, "median_lifetime_ps": 18, "percent_of_heat_capacity_that_carries_half_the_heat": 0.71}, "frequency_below_which_heat_is_carried_cm-1": {"50%": 66, "90%": 241}, "percent_of_heat_by_frequency_cm-1": {"0 to 50": 23, "50 to 100": 49, "100 to 150": 6, "150 to 200": 10, "200 to 250": 3, "250 to 300": 3, "300 to 350": 2, "over 350": 5}, "percent_of_heat_by_branch": {"1": 22, "2": 23, "3": 29, "4": 1, "5": 1, "6": 2, "7 to 30": 23}, "modes_that_carry_the_most_heat": [{"branch": 3, "at": "q = (1/9, 1/9, 1/9)", "equivalent_wavevectors": 8, "frequency_cm-1": 51, "speed_km_per_s": 6.2, "lifetime_ps": 54, "percent_of_heat": 12.4}, {"branch": 3, "at": "q = (2/9, 0, 0)", "equivalent_wavevectors": 6, "frequency_cm-1": 58, "speed_km_per_s": 6.0, "lifetime_ps": 34, "percent_of_heat": 5.1}, {"branch": 2, "at": "q = (1/9, 1/9, 1/9)", "equivalent_wavevectors": 8, "frequency_cm-1": 30, "speed_km_per_s": 3.6, "lifetime_ps": 64, "percent_of_heat": 4.9}, {"branch": 1, "at": "q = (1/9, 1/9, 1/9)", "equivalent_wavevectors": 8, "frequency_cm-1": 30, "speed_km_per_s": 3.6, "lifetime_ps": 64, "percent_of_heat": 4.9}, {"branch": 3, "at": "q = (1/3, 1/9, 1/9)", "equivalent_wavevectors": 24, "frequency_cm-1": 92, "speed_km_per_s": 5.0, "lifetime_ps": 14, "percent_of_heat": 4.5}, {"branch": 3, "at": "q = (2/9, 2/9, 0)", "equivalent_wavevectors": 12, "frequency_cm-1": 80, "speed_km_per_s": 5.5, "lifetime_ps": 19, "percent_of_heat": 4.0}, {"branch": 1, "at": "q = (2/9, 0, 0)", "equivalent_wavevectors": 6, "frequency_cm-1": 35, "speed_km_per_s": 3.6, "lifetime_ps": 69, "percent_of_heat": 3.8}, {"branch": 2, "at": "q = (2/9, 0, 0)", "equivalent_wavevectors": 6, "frequency_cm-1": 35, "speed_km_per_s": 3.6, "lifetime_ps": 69, "percent_of_heat": 3.8}], "heat_capacity_weighted_anharmonic_linewidth_percent_of_frequency": 1.3, "cubic_forces_at_classical_thermal_displacements_percent_of_harmonic": 13, "four_phonon_percent_of_heat_carrying_phonons_scattering": 3, "tunnelling_percent_of_conductivity": 2}, "structure": {"cell": {"a": 8.058}, "sites": [["Ba", "8c", 0.25, 0.25, 0.25], ["Mn", "4a", 0, 0, 0], ["Hf", "4b", 0.5, 0.5, 0.5], ["O", "24e", 0.2409, 0, 0]], "relaxed_in": "r²SCAN+U (U = 1.7 eV on Mn)", "starting_structure": "a calculated one from the Alexandria database"}, "ground_state": {"method": "r²SCAN+U", "program": "dft", "energy_above_hull_meV_per_atom": 47, "magnetic_order": "antiferromagnetic"}, "notes_on_the_results": {"notes": ["The forces are those of the antiferromagnetic state that was calculated, at 0 K. Its spins then have less symmetry than the crystal, so the fit averages the force constants over their domains, and misses the harmonic forces by 1.3%. Heat that the spins carry is left out, and so is their scattering of phonons. That scattering would lower the lattice's part, above all where the spins are disordered. In our test at 300 K, MnF₂, MnO and MnTe, and NiO and Fe₂O₃ with a U, came out at 0.7 to 1.4 times their measured conductivities, but Cr₂O₃ at 3.4 times.", "The conductivity would be 4% higher without four-phonon scattering, and unchanged in the relaxation-time approximation.", "Our own correction for the longest sound waves, which phono3py's mesh samples poorly, gives 17% of the conductivity.", "The grains' walls are taken to scatter every phonon. The conductivity in grains includes 0.26 W/(m K) of tunnelling, which was calculated again with the walls' scattering added to the modes' widths.", "By the fitted force constants, the lowest optical mode at Γ is 133 cm⁻¹, with 100% of its kinetic energy on Ba; and the lowest mode of the waves that double the cell, at L, is 92 cm⁻¹, moving the atoms mostly across the wavevector, with 65% of its kinetic energy on Ba and 31% on Hf. A mode can be low because its atoms are heavy, so these shares needn't show which atom is held most loosely.", "A separate calculation of its harmonic spectrum, by frozen waves, found no imaginary mode at its own wavevectors.", "The remaining notes are on the crystal's structure and ground state.", "In rougher runs, whose k-points may differ, another magnetic order lies only 1.9 meV per Mn above the one that is given, and has a gap in r²SCAN+U that is about 0.4 eV narrower."]}, "run_times": {"this_property": ["Drawing of randomly displaced supercells: 1 s on 4 vCPUs (AMD EPYC).", "r²SCAN+U single point, 30 runs (spin-polarised): from 17 s (60 atoms, 6 k-points) to 85 s (100 atoms, 6 k-points) on 16 vCPUs (Intel Xeon), summing to 24 min.", "PBEsol+U single point, 2 runs (20 atoms, spin-polarised): 15 s (32 k-points) and 34 s (196 k-points) on 4 vCPUs (Intel Xeon).", "PBEsol+U relaxation (20 atoms, 32 k-points, spin-polarised, 5 steps): 20 s on 4 vCPUs (Intel Xeon).", "PBEsol+U single point with band energies, 2 runs (20 atoms, 196 k-points, spin-polarised): 23 s (bands at 46 k-points) and 25 s (bands at 21 k-points) on 16 vCPUs (Intel Xeon).", "PBEsol+U DFPT permittivity and Born charges with their ground state (20 atoms, 64 k-points, further k-points of its own for the field's response, spin-polarised): 94 s on 16 vCPUs (Intel Xeon).", "phono3py and FourPhonon, phonon Boltzmann transport with three-phonon scattering and randomly sampled four-phonon processes, after a fit of force constants to given forces (10 atoms, 729 three-phonon q-points): 38 s on 16 vCPUs (Intel Xeon).", "Together these used 7.3 vCPU-hours."]}}